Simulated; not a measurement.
{"formula": "Y2SiBr2", "space_group": "R-3m", "property": "electric field gradients and quadrupole couplings", "method": {"name": "r²SCAN+rVV10", "program": "dft", "known_error": "In our tests on 74 crystals, 83 quadrupole couplings of various elements lay typically 10% from the measured ones, and within 25% four times in five, though small ones can be far off."}, "notes": ["The gradients are for atoms at rest. Vzz is the tensor's principal value of largest size. A coupling is the size of eQVzz/h, for the isotope's tabulated quadrupole moment Q (Stone, IAEA, INDC(NDS)-0833, 2021)."], "caution": "The crystal's structure or ground state is in some doubt; see the notes after the results.", "values": {"sites": {"Y": {"Vzz_1e21_V_per_m2": 1.04, "asymmetry": 0.0}, "Si": {"Vzz_1e21_V_per_m2": -0.35, "asymmetry": 0.0}, "Br": {"Vzz_1e21_V_per_m2": -1.98, "asymmetry": 0.0, "Vzz_axis": "along c", "isotope": "79Br", "quadrupole_coupling_size_MHz": 14.8, "highest_NQR_line_MHz": 7.39}}}, "structure": {"cell": {"a": 4.1, "c": 29.383}, "sites": [["Y", "6c", 0, 0, 0.3875], ["Si", "3a", 0, 0, 0], ["Br", "6c", 0, 0, 0.2194]], "relaxed_in": "r²SCAN+rVV10", "starting_structure": "a calculated one, made by putting other elements into a structure from the Materials Project or the Crystallography Open Database and relaxing it with the learned potential PET-OMat"}, "ground_state": {"method": "r²SCAN+rVV10", "program": "dft", "energy_above_hull_meV_per_atom": 0, "magnetic_order": "none"}, "notes_on_the_results": {"notes": ["By Löwdin's projections, Br's p orbital along the axis of Vzz holds 1.80 electrons, and the two across it 1.79 each on average. These counts move charge from anions to cations, so they compare only between sites with like neighbours, and to about 0.03 electron. In our tests an imbalance of under 0.2 electron followed the gradient poorly.", "The remaining notes are on the crystal's structure and ground state.", "In r²SCAN+rVV10, a gap as narrow as this crystal's is often half the real one, or less."]}, "run_times": {"this_property": ["r²SCAN+rVV10 single point with electric field gradients (5 atoms, 338 k-points): 9 s on 4 vCPUs (Intel Xeon).", "r²SCAN+rVV10 single point (5 atoms, 338 k-points): 10 s on 4 vCPUs (Intel Xeon).", "Together these used 76 vCPU-seconds."]}}